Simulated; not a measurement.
{"formula": "Ag3CuS2", "space_group": "I4_1/amd", "property": "electric field gradients and quadrupole couplings", "method": {"name": "r²SCAN", "program": "dft", "known_error": "In our tests on 74 crystals, 83 quadrupole couplings of various elements lay typically 10% from the measured ones, and within 25% four times in five, though small ones can be far off."}, "notes": ["The gradients are for atoms at rest. Vzz is the tensor's principal value of largest size. A coupling is the size of eQVzz/h, for the isotope's tabulated quadrupole moment Q (Stone, IAEA, INDC(NDS)-0833, 2021). A site's number counts its element's sites in the structure's order.", "The remaining notes are on the crystal's structure and ground state.", "A real form can lie above another if it is made at high pressure or temperature. DFT can also misrank two forms, as r²SCAN puts rutile above anatase, and hcp Co above bcc.", "r²SCAN puts Cu's and Ag's filled d levels too high, so such a compound's gap is typically 0.6 to 1.1 eV too narrow, and can close."], "caution": "The crystal's structure or ground state is in some doubt; see the notes after the results.", "structure": {"origin_choice": 2, "cell": {"a": 8.537, "c": 12.064}, "sites": [["Ag", "8c", 0, 0, 0], ["Ag", "16g", 0.3153, 0.5653, 0.875], ["Cu", "8e", 0, 0.25, 0.2245], ["S", "16h", 0, -0.0023, 0.2131]], "relaxed_in": "r²SCAN", "starting_structure": "a measured one from the Crystallography Open Database"}, "values": {"sites": {"Ag1": {"Vzz_1e21_V_per_m2": -9.44, "asymmetry": 0.06}, "Ag2": {"Vzz_1e21_V_per_m2": -8.54, "asymmetry": 0.58}, "Cu": {"Vzz_1e21_V_per_m2": -7.98, "asymmetry": 0.09, "Vzz_axis": "at right angles to c (towards a neighbouring S)", "isotope": "63Cu", "quadrupole_coupling_size_MHz": 42.4, "highest_NQR_line_MHz": 21.2}, "S": {"Vzz_1e21_V_per_m2": -4.0, "asymmetry": 0.61, "isotope": "33S", "quadrupole_coupling_size_MHz": 6.7, "highest_NQR_line_MHz": 3.55}}}, "ground_state": {"method": "r²SCAN", "program": "dft", "energy_above_hull_meV_per_atom": 31, "magnetic_order": "none"}, "notes_on_the_results": {"notes": ["Among the atoms of Cu, Vzz lies along 2 different directions.", "By Löwdin's projections, Cu's d orbitals hold 9.75 electrons, and dxy + dx²−y² − (dxz + dyz)/2 − dz² is +0.18, with z along the axis of Vzz. These counts move charge from anions to cations, so they compare only between sites with like neighbours, and to about 0.03 electron. A positive imbalance makes Vzz more positive, but uneven p orbitals, which aren't counted, often outweigh it.", "The remaining notes are on the crystal's structure and ground state.", "Another structure of this formula, one from the Materials Project in space group I4_1/a, lies 19 meV per atom below the crystal."]}, "run_times": {"this_property": ["r²SCAN single point with electric field gradients (24 atoms, 5×5×5 k-mesh): 23 s on 4 vCPUs (AMD EPYC).", "r²SCAN single point (24 atoms, 5×5×5 k-mesh): 68 s on 4 vCPUs (AMD EPYC).", "Together these used 6.1 vCPU-minutes."]}}